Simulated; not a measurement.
{"formula": "AlPS4", "space_group": "P-42c", "property": "point defect", "of": {"defect": "Be on Al's site"}, "method": {"name": "HSE06 supercell at one k-point, with the atoms held where r²SCAN+rVV10 left them after a search in PBEsol, and corrected for its size", "program": "VASP 6.6.1, with our DFT code for the band gap and the permittivities, and pydefect 0.10.1 for the correction", "known_error": "Only two deep acceptors' levels were checked, which were 0.06 and 0.13 eV deeper than measured; it binds localised holes less deeply than our study in r²SCAN, by up to 2 eV in the widest gaps."}, "notes": ["Charges from +1 to −1 were calculated, in a supercell of 48 atoms whose images lie 11.4 Å apart. There, at one mean-value k-point, away from Γ, VASP relaxed seven defect structures with PBEsol, and then, with r²SCAN+rVV10, the best at each charge that the defect held. A relaxation stops, often at its first step in the second functional, once it is predicted to gain under 4 meV more in the first or 8 meV in the second, and that gain is counted. One that runs out of steps may have up to 50 meV left. The size correction (after Kumagai and Oba) uses a static permittivity of 4.8 to 5.8 by axis.", "Only the nearest neighbours are listed, so longer bonds may be left out.", "The remaining notes are on the crystal's structure and ground state.", "The gap in r²SCAN+rVV10 is typically 20 to 30% too narrow, by our tests."], "caution": "Some of these results are doubtful; see the notes after them.", "values": {"host_band_gap_eV": 3.73, "stable_charges": [0, -1], "further_charges_may_be_stable": true, "transition_levels": [{"charges": "0/-1", "above_valence_band_eV": 0.68, "below_conduction_band_eV": 3.05}]}, "structure": {"cell": {"a": 5.678, "c": 8.967}, "sites": [["Al", "2a", 0, 0, 0.25], ["P", "2b", 0.5, 0, 0.25], ["S", "8n", 0.2042, 0.2764, 0.6235]], "relaxed_in": "r²SCAN+rVV10", "starting_structure": "a calculated one from the Materials Project"}, "ground_state": {"method": "r²SCAN+rVV10", "program": "our DFT code", "energy_above_hull_meV_per_atom": 0, "magnetic_order": "none"}, "notes_on_the_results": {"notes": ["VASP then ran HSE06 on three of the defect's structures and on the perfect cell, with the atoms held. Those are the states that were stable in r²SCAN or might become so, and the hybrid hasn't tested any other charge. The valence-band top is the perfect cell's highest level, moved by r²SCAN's step from its k-point to the true top, and the gap of 3.7 eV is HSE06's by our DFT code.", "As the Fermi level rises through the gap, the defect's charge goes from 0 to −1. (0/−1) lies 0.68 eV above the valence-band top and 3.05 eV below the conduction-band bottom. No positive state was found to be stable in the gap (but no starting structure put a second hole into the first one's distortion).", "Counting from the valence-band top, the study from r²SCAN+rVV10's energies, in the same gap, has (0/−1) at 1.13 eV. That study's energy at a charge of 0 isn't plain r²SCAN's, whose self-interaction tends to spread a carrier. The trapped hole's energy is taken from its orbital, as calculated in the same structure without that carrier.", "At a charge of −1, it has 4 S at 2.13 Å, where Al had 4 S at 2.26 Å. At a charge of 0, with one unpaired electron and 65% of the atoms' spin on four S, it has 4 S at 2.12 Å, where Al had 4 S at 2.26 Å.", "With self-interaction taken out, the study in r²SCAN traps a hole 1.13 eV from the valence-band top, at a charge of 0. Methods can differ by half an eV or more on such a carrier, even on one structure.", "HSE06 often makes so wide a gap too narrow, by a few tenths of an eV or, in the widest, by over 2 eV, so levels may lie further from one edge or both than is given, and one just inside the true gap may be missed."]}, "run_times": {"this_property": ["Our DFT code, r²SCAN single point, 2 runs (12 atoms): 7 s (36 k-points) and 13 s (150 k-points) on 4 vCPUs (AMD EPYC).", "Our DFT code, r²SCAN single point with band energies, 4 runs (12 atoms): from 8 s (64 k-points, bands at 4 k-points) to 15 s (36 k-points, bands at 44 k-points) on 4 vCPUs (AMD EPYC), summing to 43 s.", "Our DFT code, HSE06 single point with band energies (12 atoms, 32 k-points, bands at 2 k-points): 41 s on 16 vCPUs (AMD EPYC).", "Our DFT code, r²SCAN DFPT Γ-point phonons, permittivity and Born charges with their ground state (12 atoms, 36 k-points, further k-points of its own for the field's response): 16 s on 16 vCPUs (AMD EPYC).", "pydefect, finite-size charge corrections, 17 runs: 2 to 4 s each on 4 vCPUs (Intel Xeon), summing to 56 s.", "Its runs, timed or not, include those on the perfect crystal, and the semilocal search for the defect's structures."]}}